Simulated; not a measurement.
{"formula": "CsAuSe", "space_group": "Cmcm", "property": "Mössbauer parameters", "of": {"nucleus": "197Au"}, "method": {"name": "r²SCAN+rVV10", "program": "dft", "known_error": "Those of linear gold(I) were 11 to 38% too small, and those of square-planar gold(III) up to 1.9 mm/s off, most of all where the measured one is near zero."}, "notes": ["Spin–orbit coupling is left out, which can move the gradients at and beside Au. In our tests it moved some heavy elements' by next to nothing, and Bi's in Bi₂Se₃ by over half.", "The line was fitted to shifts from −1.47 to +2.45 mm/s, so one outside that range may be further off.", "The remaining notes are on the crystal's structure and ground state.", "The gap in r²SCAN+rVV10 is typically 20 to 30% too narrow, by our tests.", "With spin–orbit coupling a gap in r²SCAN+rVV10 is usually too narrow, so it needn't be nearer the real one than the gap without."], "caution": "The crystal's structure or ground state is in some doubt; see the notes after the results.", "structure": {"cell": {"a": 7.095, "b": 8.64, "c": 6.821}, "sites": [["Cs", "4c", 0, 0.3722, 0.25], ["Au", "4a", 0, 0, 0], ["Se", "4c", 0, 0.799, 0.25]], "relaxed_in": "r²SCAN+rVV10", "starting_structure": "a measured one from the Crystallography Open Database"}, "values": {"sites": {"Au": {"isomer_shift_mm_per_s": null, "quadrupole_splitting_mm_per_s": -5.31, "Vzz_1e21_V_per_m2": -49.9, "asymmetry": 0.13, "Vzz_axis": "towards a neighbouring Se"}}}, "ground_state": {"method": "r²SCAN+rVV10", "program": "dft", "energy_above_hull_meV_per_atom": 0, "magnetic_order": "none"}, "notes_on_the_results": {"notes": ["The parameters are for atoms at rest. Velocities are for the γ ray of 77.3 keV. The splitting has the sign of eQVzz, for the ground level's tabulated quadrupole moment Q of +547 mb (Stone, IAEA, INDC(NDS)-0833, 2021).", "At Au the isomer shift comes out as +3.02 mm/s.", "By Löwdin's projections in the DFT code, Au's d orbitals hold 9.68 electrons, and dxy + dx²−y² − (dxz + dyz)/2 − dz² is +0.21, with z along the axis of Vzz. These counts move charge from anions to cations, so they compare only between sites with like neighbours, and to about 0.03 electron. A positive imbalance makes Vzz more positive, but uneven p orbitals, which aren't counted, often outweigh it.", "The isomer shift is against a source in Pt, from the density at the nucleus by a straight line that is fitted to the measured shifts of 12 sites. It misses those by nearly a fifth of their range, so the shift isn't given as a value.", "The remaining notes are on the crystal's structure and ground state.", "Learned potentials relaxed some other structures of this formula and put them higher, and DFT didn't calculate them, so one may still be lower."]}, "run_times": {"this_property": ["r²SCAN+rVV10 single point with electric field gradients (6 atoms, 192 k-points): 24 s on 4 vCPUs (Intel Xeon).", "r²SCAN+rVV10 single point (6 atoms, 192 k-points): 17 s on 4 vCPUs (AMD EPYC).", "Together these used 2.7 vCPU-minutes."]}}